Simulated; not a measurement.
{"formula": "MgInSn3", "space_group": "Ama2", "property": "Mössbauer parameters", "of": {"nucleus": "119Sn"}, "method": {"name": "r²SCAN", "program": "dft", "known_error": "In our tests its isomer shifts missed 27 measured ones by 0.12 mm/s on average, and its splittings were typically a quarter off, and too large for tin(II)."}, "notes": ["The parameters are for atoms at rest. Velocities are for the γ ray of 23.87 keV. The splitting has the sign of eQVzz, for the excited level's tabulated quadrupole moment Q of −132 mb (Stone, IAEA, INDC(NDS)-0833, 2021). A site's number counts its element's sites in the structure's order.", "The isomer shift is against CaSnO₃ or SnO₂, from the density at the nucleus by a straight line that is fitted to the measured shifts of 27 sites. How well it ranks similar crystals hasn't been tested.", "Spin–orbit coupling is left out, which can move the gradients at and beside In and Sn. In our tests it moved some heavy elements' by next to nothing, and Bi's in Bi₂Se₃ by over half.", "Where the asymmetry is near 1, the signs and Vzz's axis say little.", "The remaining notes are on the crystal's structure and ground state.", "r²SCAN puts grey tin, the reference for Sn, about 0.1 eV per atom too far below white tin, the metal (against the real difference in Mehl et al., arXiv:2010.07168). So a metal's formation energy can be about 0.1 eV too high for each Sn atom, as our fit to measured intermetallics also finds, with a wide scatter. That changes its energy above the hull only where elemental Sn is a competing phase."], "values": {"sites": {"Sn1": {"isomer_shift_mm_per_s": 2.32, "quadrupole_splitting_mm_per_s": 0.8, "Vzz_1e21_V_per_m2": -8.5, "asymmetry": 0.95, "Vzz_axis": "at 45° to its shortest bond (to In)"}, "Sn2": {"isomer_shift_mm_per_s": 2.36, "quadrupole_splitting_mm_per_s": 0.74, "Vzz_1e21_V_per_m2": -8.72, "asymmetry": 0.36, "Vzz_axis": "towards a neighbouring Mg"}}, "mean_isomer_shift_mm_per_s": 2.35}, "structure": {"cell": {"a": 12.591, "b": 8.047, "c": 5.707}, "sites": [["Mg", "4a", 0, 0, 0], ["In", "4b", 0.25, 0.1248, 0.1717], ["Sn", "4b", 0.25, 0.485, 0.2071], ["Sn", "8c", 0.0639, 0.1505, 0.4914]], "relaxed_in": "r²SCAN", "starting_structure": "a calculated one from the Alexandria database"}, "ground_state": {"method": "r²SCAN", "program": "dft", "energy_above_hull_meV_per_atom": 117, "magnetic_order": "none"}, "notes_on_the_results": {"notes": ["By Löwdin's projections, Sn1's valence shell holds 1.44 s and 2.61 p electrons, of which the p orbital along the axis of Vzz holds 0.93 electrons, and the two across it 0.84 each on average; Sn2's valence shell holds 1.58 s and 2.86 p electrons, of which the p orbital along the axis of Vzz holds 1.06 electrons, and the two across it 0.90 each on average. These counts move charge from anions to cations, so they compare only between sites with like neighbours, and to about 0.03 electron. In our tests an imbalance of under 0.2 electron followed the gradient poorly. In a few test crystals an s electron was worth about +3.6 mm/s of shift, and a p electron −0.4."]}, "run_times": {"this_property": ["r²SCAN single point with electric field gradients, 2 runs (10 atoms): 13 s (672 k-points) and 30 s (1,620 k-points) on 16 vCPUs (AMD EPYC).", "r²SCAN single point (10 atoms, 288 k-points): 81 s on 4 vCPUs (Intel Xeon).", "Together these used 17 vCPU-minutes."]}}